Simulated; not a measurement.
{"material": "amorphous Si₇₁C₂₃O₆ at 2.424 g/cm³", "nominal_atomic_percent": {"C": 23.0, "O": 6.0, "Si": 71.0}, "how_its_cells_were_made": "Learned potentials (NEPs) cooled 6 melts of about 100 atoms (starting temperature 3100 to 3600 K) at 6.8 to 120 K/ps, at the stated density. Of several coolings of each, the amorphous one of lowest energy was annealed by the learned potential PET-MAD. The amorphous ones were 6 from the NEP fitted to PBEsol. VASP, in r²SCAN+rVV10 without spin, then relaxed each glass's atoms at 0 K. Springs hindered gas molecules from forming while it was hot, and O from bonding to C or H. The density is an input. So fast a quench leaves far more dangling bonds than a real film has, and the composition may really crystallise or unmix.", "cell": "Number 2 of 6. One cell's values scatter about the glass's.", "atoms_in_the_cell": {"C": 23, "O": 6, "Si": 71}, "structure": {"method": "A learned potential's quench, last relaxed in r²SCAN+rVV10 by our DFT code.", "cubic_cell_side_angstrom": 11.747, "positions_angstrom": {"C": [[10.74, 9.81, 2.04], [3.83, 7.48, 4.15], [11.38, 11.53, 4.36], [0.71, 0.74, 1.82], [1.79, 9.83, 2.93], [10.83, 10.09, 6.94], [2.84, 3.15, 5.9], [2.66, 0.59, 4.3], [0.99, 0.73, 6.66], [3.87, 11.27, 10.77], [0.31, 2.67, 4.17], [4.5, 10.46, 4.22], [3.12, 1.56, 8.59], [5.0, 3.87, 7.9], [5.06, 1.2, 6.12], [3.49, 10.6, 7.25], [0.95, 10.84, 9.22], [1.03, 1.73, 10.69], [9.83, 2.06, 6.06], [1.61, 9.28, 5.63], [10.3, 0.98, 8.81], [3.04, 8.68, 10.38], [0.61, 3.32, 7.95]], "O": [[1.28, 10.25, 0.24], [9.54, 1.59, 3.15], [3.65, 6.35, 9.07], [10.83, 11.47, 11.35], [2.72, 4.0, 9.87], [5.63, 5.6, 0.59]], "Si": [[5.24, 7.17, 1.02], [11.59, 0.45, 10.06], [3.88, 11.53, 5.62], [1.79, 2.71, 9.36], [2.98, 9.24, 4.22], [1.06, 5.79, 5.15], [10.62, 1.51, 4.41], [5.57, 7.5, 3.31], [0.39, 10.85, 5.92], [7.37, 5.91, 3.72], [8.33, 7.82, 6.97], [6.33, 0.74, 7.43], [5.41, 5.03, 6.35], [4.32, 1.11, 9.93], [7.45, 10.82, 1.28], [6.17, 9.59, 4.34], [11.3, 1.79, 7.38], [5.27, 10.34, 7.98], [9.08, 9.21, 8.96], [0.35, 8.64, 2.73], [10.07, 4.08, 10.44], [8.9, 2.11, 9.72], [4.01, 2.4, 7.13], [11.03, 4.62, 8.32], [1.71, 1.88, 5.24], [3.25, 4.08, 2.48], [10.02, 8.87, 5.67], [11.16, 4.41, 4.31], [5.8, 2.44, 11.23], [10.66, 3.77, 1.09], [9.71, 4.04, 6.19], [4.11, 3.75, 4.65], [6.2, 8.73, 6.5], [6.39, 2.78, 8.91], [2.74, 8.82, 7.03], [9.55, 11.2, 7.8], [8.56, 8.29, 11.0], [7.83, 1.22, 0.07], [5.57, 1.99, 4.37], [1.85, 4.38, 6.9], [4.75, 9.66, 10.2], [5.32, 4.09, 1.22], [7.84, 11.17, 3.84], [10.72, 6.07, 1.37], [2.65, 9.88, 1.38], [0.09, 6.93, 9.09], [10.06, 10.34, 3.77], [0.57, 2.59, 2.32], [4.29, 0.36, 3.22], [6.94, 3.6, 2.96], [1.25, 11.55, 3.37], [3.48, 4.79, 8.62], [11.45, 9.33, 8.54], [3.07, 7.82, 0.36], [2.59, 6.18, 3.4], [0.31, 7.99, 5.03], [4.35, 7.27, 6.03], [1.86, 1.44, 0.5], [11.59, 11.09, 0.98], [6.39, 8.93, 11.72], [2.45, 7.52, 9.05], [3.78, 0.13, 0.85], [9.22, 7.2, 2.88], [2.17, 10.31, 10.48], [7.77, 5.54, 6.05], [10.1, 6.46, 10.84], [1.23, 6.88, 1.55], [8.4, 0.69, 6.18], [9.12, 9.11, 1.38], [2.15, 0.04, 7.97], [8.82, 2.53, 1.96]]}}, "density": {"method": "It's an input.", "g_per_cm3": 2.42}, "pressure": {"method": "The static pressure at that density, in r²SCAN+rVV10 by our DFT code.", "known_error": "It was within 1.5 GPa of VASP's in 19 films. It depends on the quench, and isn't a prediction of a deposited film's stress.", "gpa": -4.0}, "thermal_conductivity": {"method": "Calculated by the harmonic theory of Allen and Feldman, in r²SCAN+rVV10 without spin, by our plane-wave PAW DFT code. That relaxed the cell's atoms again at its volume, to 0.003 eV/Å, and found its force constants by perturbation theory, at 500 eV and the k-point (¼, ¼, ¼). They were interpolated to 4×4×4 wavevectors. The long-ranged forces of the Born charges are left out in this cell, where the filled and empty levels at that k-point, which may be a defect's, lie within 0.5 eV, and the levels there are smeared by 0.05 eV. A mode's diffusivity sums its couplings to the others by the heat flux, and we gave that sum's delta function a Gaussian's standard deviation of 1.3 meV, which is four spacings of the lower half of the modes. The modes have Bose–Einstein statistics, and the structure is frozen at every temperature. Anharmonicity, the long free paths of sound waves, any electrons' heat and a film's interfaces are left out.", "known_error": "It failed its check, and can read far too low. For 17 films of silicon nitride, silicon and carbon at room temperature, it gave a median 0.7 of the measured value, and 0.4 to 1.0 for eight in ten. It told them apart no better than one constant does. Hydrogenated silicon came out at a third of the measured value, and a bulk diamond-like carbon at under a tenth. Three carbon films read 0.8 to 1.5 at room temperature, and 0.4 to 0.9 at 100 K.", "cautions": ["Some of these results are doubtful; see the notes after them."], "at_300_k_w_per_m_k": 0.744, "along_x_y_and_z_at_300_k_w_per_m_k": [0.629, 0.804, 0.799], "by_temperature_w_per_m_k": {"100 K": 0.386, "150 K": 0.547, "200 K": 0.645, "250 K": 0.705, "300 K": 0.744, "400 K": 0.788, "500 K": 0.811, "600 K": 0.824}, "notes_on_the_results": {"cautions": ["In this cell, halving or doubling the Gaussian changes the value at 100 K by 14%."]}}, "run_times": ["r²SCAN+rVV10 relaxation, perturbation theory and Allen–Feldman sums in our DFT code (100 atoms): 562 s on 16 vCPUs (AMD EPYC)."]}